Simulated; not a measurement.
{"formula": "CaTiF5", "space_group": "C2/c", "property": "effective masses", "method": {"name": "r²SCAN+U without spin–orbit coupling or phonons, as the bare bands' conductivity masses, averaged over each edge's carriers at 300 K", "program": "The DFT code and BoltzTraP2 26.3.1"}, "notes": ["A carrier's mass is the harmonic mean over directions.", "The distance to the next band is the least at one k-point, among the states within 0.1 eV of the edge.", "A density-of-states mass is that of one band with both spins which would hold as many carriers.", "The moments are held in their order, which a real crystal may have lost at 300 K. Another order, even of nearly the same energy, can halve or double a heavy mass.", "Values are capped at 50 mₑ. A heavier mass is only rough, and the interpolation's noise can make it far too light.", "These masses can depend strongly on the U, and with the same U two codes differed by a quarter in one of our tests. Real carriers in such a crystal may hop as small polarons, which are left out.", "Coordinates of k are in the reciprocal axes of the conventional cell.", "The remaining notes are on the crystal's structure and ground state.", "In our tests on five chlorides and bromides, the gap in r²SCAN with a U was up to 1.5 eV too narrow. We have tested no fluoride, whose gap may be several eV too narrow.", "r²SCAN+U can choose the wrong magnetic order, or give one to a crystal that really has none.", "A U can give moments to a compound with one d electron that really has none, as it does the metal SrVO₃, and VO₂, whose ions really pair."], "caution": "Some of these results are doubtful; see the notes after them.", "structure": {"cell": {"a": 9.09, "b": 6.614, "c": 7.679, "beta": 114.9}, "sites": [["Ca", "4e", 0, 0.4579, 0.25], ["Ti", "4a", 0, 0, 0], ["F", "4e", 0, 0.0966, 0.25], ["F", "8f", 0.0115, 0.3013, 0.9688], ["F", "8f", 0.2295, 0.0211, 0.6192]], "relaxed_in": "r²SCAN+U (U = 1.4 eV on Ti)", "starting_structure": "a measured one from the Crystallography Open Database"}, "values": {"electron_mass_mₑ": 7.7, "electron_masses_by_direction_mₑ": {"at 2° from c": 2.8, "at 2° from the normal to the bc plane": 40, "along b": "over 50"}, "electron_density_of_states_mass_mₑ": 7.2, "effective_density_of_conduction_states_at_300_K_per_cm3": 4.8e+20, "conduction_bottom_at": "zone-boundary point k = (1, 0, 0)", "distance_to_the_next_conduction_band_of_its_spin_eV": 0.18, "distance_to_the_conduction_bottom_of_the_other_spin_eV": 0.67, "hole_mass_mₑ": 21, "hole_masses_by_direction_mₑ": {"along c": 10, "along b": 24, "normal to the bc plane": "over 50"}, "hole_density_of_states_mass_mₑ": 16, "effective_density_of_valence_states_at_300_K_per_cm3": 1.6e+21, "valence_top_at": "zone-boundary point k = (1, 0, 0)", "distance_to_the_next_valence_band_of_its_spin_eV": 0.0, "distance_to_the_valence_top_of_the_other_spin_eV": "over 3"}, "ground_state": {"method": "r²SCAN+U", "program": "dft", "energy_above_hull_meV_per_atom": 0, "magnetic_order": "ferromagnetic", "kind_of_order_is_decided_in_this_method": false}, "notes_on_the_results": {"notes": ["Electrons, whose edge lies at the zone-boundary point k = (1, 0, 0): 2.83 mₑ at 2° from c, 39.6 at 2° from the normal to the bc plane and 100 along b, with a harmonic mean of 7.73. Their density-of-states mass, that of one band with both spins which would hold as many carriers as all their valleys do, is 7.20 mₑ. At the edge's own wavevector, the next band of its spin lies 0.37 eV higher. Among the states within 0.1 eV of the edge, that vertical distance falls to about 0.18 eV. The other spin's edge lies about 0.67 eV higher.", "Holes, whose edge lies at the zone-boundary point k = (1, 0, 0): 10.1 mₑ along c, 23.8 along b and over 2500 normal to the bc plane, with a harmonic mean of 21.2. Their density-of-states mass, that of one band with both spins which would hold as many carriers as all their valleys do, is 15.8 mₑ. At the edge's own wavevector, the next band of its spin lies 0.21 eV lower. Among the states within 0.1 eV of the edge, that vertical distance falls to zero. The other spin's edge lies about 4.16 eV lower.", "The remaining notes are on the crystal's structure and ground state.", "The magnetic order is undecided, since the lowest states are too close to rank with confidence."], "on_the_method": {"known_error": "We have no test on magnets or on bands as narrow as its electrons' and holes', whose masses depend strongly on the functional and the U, and whose real carriers often hop as small polarons."}}, "run_times": {"this_property": ["r²SCAN+U single point with band energies, 6 runs (14 atoms, 240 k-points, spin-polarised): from 20 s (bands at 86 k-points) to 67 s (bands at 262 k-points) on 16 vCPUs (AMD EPYC), summing to 3.4 min.", "BoltzTraP2, band interpolation and Boltzmann transport (14 atoms, 6 bands, 607 irreducible k-points): 10 s on 4 vCPUs (Intel Xeon).", "Together these used 54 vCPU-minutes."]}}